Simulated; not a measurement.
{"material": "amorphous Nb₀.₉Mg₀.₁O₂.₃₅ on GaN", "family": "amorphous insulators on GaN and silicon carbide", "design": {"channel": "GaN", "host": "Nb", "guest": "Mg", "share": 0.1, "nitrogen": 0}, "what": "one periodic stack of amorphous Nb₀.₉Mg₀.₁O₂.₃₅ and GaN(0001), with two interfaces", "formula": "Ga120Mg3Nb28H18N120O82", "method": "Quenched from the melt with the learned potential PET-MAD, and partly relaxed in r²SCAN with the channel's inner planes held. The barriers use this stack's line-up, HSE06 edges for the channel, and dielectric-dependent PBE0 edges for the vibrating glass. The channel is two mirrored halves, whose backs are capped with hydrogen and face each other across a gap.", "check_against_measurements": {"summary": "Barriers for holes were compared with 18 photoemission values from three groups, mostly of simple oxides on GaN. A change of insulator within one group's values was 0.63 eV off, against 1.03 eV for predicting no change, but among the metal oxides alone it was hardly better than predicting no change. Barriers for electrons failed the same check (1.6 eV off, no better than no change), and oxynitrides, the interface's own dipole and the other properties are unchecked.", "properties": {"barrier for holes": {"bar": "missed, with an error in a change of 0.63 eV, where 0.5 was allowed and predicting no change gives 1.03", "least_change_taken_as_resolved": "0.65 eV"}}, "failed": {"barrier for electrons": "an error in a change of 1.63 eV, against a bar of 0.50 and 1.60 for predicting no change"}}, "known_limit": "Against 12 measured cases on GaN and SiC, ten of this method's conduction edges were within about 0.8 eV, as often high as low. MgO's was about 3 eV too low, and that of an oxide of Al and Ti 1.5 eV too high. So a change in the barrier for electrons between insulators was no better than predicting none.", "caveats": ["By our own rule, a cell is partly crystallised if its cations' strongest Bragg peak is over half a perfect crystal's. Glassy ones have 0.15 to 0.4 of it, and some lie between.", "The hybrid's gaps of these glasses can miss those of real films by about 2 eV either way. Silica's is 9.9 eV against a measured 8.9 (Afanas'ev and Stesmans, 2000), and MgO's barriers on GaN are 2.3 eV for holes and 0.1 for electrons, against a measured 1.2 and 2.8 (Supardan and colleagues, 2019)."], "quench_ps": 14.1, "partly_crystallised": false, "strongest_bragg_peak_of_the_cations": 0.256, "barriers_ev": {"electrons": 1.266, "holes": 1.042}, "r2scan_gap_at_one_k_point_ev": 2.175, "largest_force_left_ev_angstrom": 0.356, "structure_from_learned_potential": {"lattice_angstrom": [[9.567, 5.524, 0.0], [-9.567, 5.524, 0.0], [0.0, 0.0, 52.111]], "sites_fractional": [["Ga", 0.0034, 0.5022, 0.5376], ["Ga", 0.1557, 0.8235, 0.5377], ["Ga", 0.9972, 0.9979, 0.5388], ["Ga", 0.1701, 0.3317, 0.5377], ["Ga", 0.3334, 0.6711, 0.5385], ["Ga", 0.3365, 0.1668, 0.5392], ["Ga", 0.501, 0.5005, 0.5379], ["Ga", 0.6678, 0.8342, 0.5388], ["Ga", 0.5006, 0.0038, 0.5387], ["Ga", 0.6732, 0.3389, 0.5396], ["Ga", 0.8353, 0.6711, 0.5358], ["Ga", 0.8359, 0.1686, 0.5379], ["N", 0.1691, 0.6656, 0.5247], ["N", 0.3274, 0.9951, 0.5272], ["N", 0.1681, 0.1644, 0.5269], ["N", 0.3345, 0.5026, 0.5273], ["N", 0.5012, 0.8366, 0.5271], ["N", 0.5031, 0.3335, 0.5265], ["N", 0.6629, 0.6666, 0.525], ["N", 0.833, 0.0017, 0.526], ["N", 0.6696, 0.1712, 0.5268], ["N", 0.8374, 0.5029, 0.5259], ["N", 0.9995, 0.8366, 0.5247], ["N", 0.0042, 0.3336, 0.5256], ["Ga", 0.1669, 0.6664, 0.488], ["Ga", 0.3321, 0.9991, 0.4892], ["Ga", 0.1667, 0.1657, 0.4889], ["Ga", 0.3335, 0.5006, 0.4888], ["Ga", 0.5004, 0.8338, 0.489], ["Ga", 0.5008, 0.3332, 0.4889], ["Ga", 0.6657, 0.6668, 0.4881], ["Ga", 0.8333, 0.0001, 0.4887], ["Ga", 0.6673, 0.1677, 0.4889], ["Ga", 0.8338, 0.4999, 0.4885], ["Ga", 0.0003, 0.8341, 0.4879], ["Ga", 0.0006, 0.3333, 0.4884], ["N", 0.0, 0.5, 0.4763], ["N", 0.1667, 0.8333, 0.4763], ["N", 0.0, 0.0, 0.4763], ["N", 0.1667, 0.3333, 0.4763], ["N", 0.3333, 0.6667, 0.4763], ["N", 0.3333, 0.1667, 0.4763], ["N", 0.5, 0.5, 0.4763], ["N", 0.6667, 0.8333, 0.4763], ["N", 0.5, 0.0, 0.4763], ["N", 0.6667, 0.3333, 0.4763], ["N", 0.8333, 0.6667, 0.4763], ["N", 0.8333, 0.1667, 0.4763], ["Ga", 0.0, 0.5, 0.4387], ["Ga", 0.1667, 0.8333, 0.4387], ["Ga", 0.0, 0.0, 0.4387], ["Ga", 0.1667, 0.3333, 0.4387], ["Ga", 0.3333, 0.6667, 0.4387], ["Ga", 0.3333, 0.1667, 0.4387], ["Ga", 0.5, 0.5, 0.4387], ["Ga", 0.6667, 0.8333, 0.4387], ["Ga", 0.5, 0.0, 0.4387], ["Ga", 0.6667, 0.3333, 0.4387], ["Ga", 0.8333, 0.6667, 0.4387], ["Ga", 0.8333, 0.1667, 0.4387], ["N", 0.1667, 0.6667, 0.4265], ["N", 0.3333, 1.0, 0.4265], ["N", 0.1667, 0.1667, 0.4265], ["N", 0.3333, 0.5, 0.4265], ["N", 0.5, 0.8333, 0.4265], ["N", 0.5, 0.3333, 0.4265], ["N", 0.6667, 0.6667, 0.4265], ["N", 0.8333, 1.0, 0.4265], ["N", 0.6667, 0.1667, 0.4265], ["N", 0.8333, 0.5, 0.4265], ["N", 0.0, 0.8333, 0.4265], ["N", 1.0, 0.3333, 0.4265], ["Ga", 0.1667, 0.6667, 0.3889], ["Ga", 0.3333, 1.0, 0.3889], ["Ga", 0.1667, 0.1667, 0.3889], ["Ga", 0.3333, 0.5, 0.3889], ["Ga", 0.5, 0.8333, 0.3889], ["Ga", 0.5, 0.3333, 0.3889], ["Ga", 0.6667, 0.6667, 0.3889], ["Ga", 0.8333, 1.0, 0.3889], ["Ga", 0.6667, 0.1667, 0.3889], ["Ga", 0.8333, 0.5, 0.3889], ["Ga", 0.0, 0.8333, 0.3889], ["Ga", 1.0, 0.3333, 0.3889], ["N", 0.0, 0.5, 0.3766], ["N", 0.1667, 0.8333, 0.3766], ["N", 0.0, 0.0, 0.3766], ["N", 0.1667, 0.3333, 0.3766], ["N", 0.3333, 0.6667, 0.3766], ["N", 0.3333, 0.1667, 0.3766], ["N", 0.5, 0.5, 0.3766], ["N", 0.6667, 0.8333, 0.3766], ["N", 0.5, 0.0, 0.3766], ["N", 0.6667, 0.3333, 0.3766], ["N", 0.8333, 0.6667, 0.3766], ["N", 0.8333, 0.1667, 0.3766], ["Ga", 0.0, 0.5, 0.3391], ["Ga", 0.1667, 0.8333, 0.3391], ["Ga", 0.0, 0.0, 0.3391], ["Ga", 0.1667, 0.3333, 0.3391], ["Ga", 0.3333, 0.6667, 0.3391], ["Ga", 0.3333, 0.1667, 0.3391], ["Ga", 0.5, 0.5, 0.3391], ["Ga", 0.6667, 0.8333, 0.3391], ["Ga", 0.5, 0.0, 0.3391], ["Ga", 0.6667, 0.3333, 0.3391], ["Ga", 0.8333, 0.6667, 0.3391], ["Ga", 0.8333, 0.1667, 0.3391], ["N", 0.1667, 0.6667, 0.3268], ["N", 0.3333, 1.0, 0.3268], ["N", 0.1667, 0.1667, 0.3268], ["N", 0.3333, 0.5, 0.3268], ["N", 0.5, 0.8333, 0.3268], ["N", 0.5, 0.3333, 0.3268], ["N", 0.6667, 0.6667, 0.3268], ["N", 0.8333, 1.0, 0.3268], ["N", 0.6667, 0.1667, 0.3268], ["N", 0.8333, 0.5, 0.3268], ["N", 0.0, 0.8333, 0.3268], ["N", 1.0, 0.3333, 0.3268], ["H", 0.3333, 1.0, 0.3072], ["H", 0.1667, 0.1667, 0.3072], ["H", 0.3333, 0.5, 0.3072], ["H", 0.5, 0.8333, 0.3072], ["H", 0.6667, 0.6667, 0.3072], ["H", 0.6667, 0.1667, 0.3072], ["H", 0.8333, 0.5, 0.3072], ["H", 0.0, 0.8333, 0.3072], ["H", 1.0, 0.3333, 0.3072], ["Ga", 0.0006, 0.5007, 0.0017], ["Ga", 0.1622, 0.8311, 0.0037], ["Ga", 0.0075, 0.0021, 0.9974], ["Ga", 0.164, 0.3321, 0.0014], ["Ga", 0.3296, 0.6665, 0.0013], ["Ga", 0.3323, 0.1713, 0.9991], ["Ga", 0.4963, 0.5012, 0.004], ["Ga", 0.6663, 0.8324, 0.9987], ["Ga", 0.4951, 0.9993, 0.999], ["Ga", 0.6622, 0.3366, 0.9985], ["Ga", 0.834, 0.6719, 0.0005], ["Ga", 0.8296, 0.1638, 0.002], ["N", 0.1644, 0.6652, 0.0143], ["N", 0.3318, 0.0035, 0.012], ["N", 0.1659, 0.1665, 0.0126], ["N", 0.3274, 0.5004, 0.0134], ["N", 0.5011, 0.8354, 0.0116], ["N", 0.4982, 0.3332, 0.0132], ["N", 0.6661, 0.6688, 0.0128], ["N", 0.8361, 0.9975, 0.0108], ["N", 0.6613, 0.1674, 0.011], ["N", 0.8312, 0.5012, 0.0113], ["N", 0.9989, 0.8375, 0.0134], ["N", 0.9963, 0.3311, 0.0136], ["Ga", 0.1664, 0.666, 0.0509], ["Ga", 0.334, 0.0016, 0.0497], ["Ga", 0.1664, 0.1657, 0.0497], ["Ga", 0.3318, 0.4999, 0.0506], ["Ga", 0.5009, 0.8341, 0.0494], ["Ga", 0.4997, 0.3322, 0.0501], ["Ga", 0.6675, 0.668, 0.0501], ["Ga", 0.8346, 0.999, 0.0491], ["Ga", 0.6654, 0.167, 0.0493], ["Ga", 0.8326, 0.5, 0.0494], ["Ga", 0.9996, 0.8347, 0.0503], ["Ga", 0.9999, 0.3331, 0.0504], ["N", 0.0, 0.5, 0.0621], ["N", 0.1667, 0.8333, 0.0621], ["N", 0.0, 0.0, 0.0621], ["N", 0.1667, 0.3333, 0.0621], ["N", 0.3333, 0.6667, 0.0621], ["N", 0.3333, 0.1667, 0.0621], ["N", 0.5, 0.5, 0.0621], ["N", 0.6667, 0.8333, 0.0621], ["N", 0.5, 0.0, 0.0621], ["N", 0.6667, 0.3333, 0.0621], ["N", 0.8333, 0.6667, 0.0621], ["N", 0.8333, 0.1667, 0.0621], ["Ga", 0.0, 0.5, 0.0997], ["Ga", 0.1667, 0.8333, 0.0997], ["Ga", 0.0, 0.0, 0.0997], ["Ga", 0.1667, 0.3333, 0.0997], ["Ga", 0.3333, 0.6667, 0.0997], ["Ga", 0.3333, 0.1667, 0.0997], ["Ga", 0.5, 0.5, 0.0997], ["Ga", 0.6667, 0.8333, 0.0997], ["Ga", 0.5, 0.0, 0.0997], ["Ga", 0.6667, 0.3333, 0.0997], ["Ga", 0.8333, 0.6667, 0.0997], ["Ga", 0.8333, 0.1667, 0.0997], ["N", 0.1667, 0.6667, 0.112], ["N", 0.3333, 1.0, 0.112], ["N", 0.1667, 0.1667, 0.112], ["N", 0.3333, 0.5, 0.112], ["N", 0.5, 0.8333, 0.112], ["N", 0.5, 0.3333, 0.112], ["N", 0.6667, 0.6667, 0.112], ["N", 0.8333, 1.0, 0.112], ["N", 0.6667, 0.1667, 0.112], ["N", 0.8333, 0.5, 0.112], ["N", 0.0, 0.8333, 0.112], ["N", 1.0, 0.3333, 0.112], ["Ga", 0.1667, 0.6667, 0.1495], ["Ga", 0.3333, 1.0, 0.1495], ["Ga", 0.1667, 0.1667, 0.1495], ["Ga", 0.3333, 0.5, 0.1495], ["Ga", 0.5, 0.8333, 0.1495], ["Ga", 0.5, 0.3333, 0.1495], ["Ga", 0.6667, 0.6667, 0.1495], ["Ga", 0.8333, 1.0, 0.1495], ["Ga", 0.6667, 0.1667, 0.1495], ["Ga", 0.8333, 0.5, 0.1495], ["Ga", 0.0, 0.8333, 0.1495], ["Ga", 1.0, 0.3333, 0.1495], ["N", 0.0, 0.5, 0.1618], ["N", 0.1667, 0.8333, 0.1618], ["N", 0.0, 0.0, 0.1618], ["N", 0.1667, 0.3333, 0.1618], ["N", 0.3333, 0.6667, 0.1618], ["N", 0.3333, 0.1667, 0.1618], ["N", 0.5, 0.5, 0.1618], ["N", 0.6667, 0.8333, 0.1618], ["N", 0.5, 0.0, 0.1618], ["N", 0.6667, 0.3333, 0.1618], ["N", 0.8333, 0.6667, 0.1618], ["N", 0.8333, 0.1667, 0.1618], ["Ga", 0.0, 0.5, 0.1994], ["Ga", 0.1667, 0.8333, 0.1994], ["Ga", 0.0, 0.0, 0.1994], ["Ga", 0.1667, 0.3333, 0.1994], ["Ga", 0.3333, 0.6667, 0.1994], ["Ga", 0.3333, 0.1667, 0.1994], ["Ga", 0.5, 0.5, 0.1994], ["Ga", 0.6667, 0.8333, 0.1994], ["Ga", 0.5, 0.0, 0.1994], ["Ga", 0.6667, 0.3333, 0.1994], ["Ga", 0.8333, 0.6667, 0.1994], ["Ga", 0.8333, 0.1667, 0.1994], ["N", 0.1667, 0.6667, 0.2116], ["N", 0.3333, 1.0, 0.2116], ["N", 0.1667, 0.1667, 0.2116], ["N", 0.3333, 0.5, 0.2116], ["N", 0.5, 0.8333, 0.2116], ["N", 0.5, 0.3333, 0.2116], ["N", 0.6667, 0.6667, 0.2116], ["N", 0.8333, 1.0, 0.2116], ["N", 0.6667, 0.1667, 0.2116], ["N", 0.8333, 0.5, 0.2116], ["N", 0.0, 0.8333, 0.2116], ["N", 1.0, 0.3333, 0.2116], ["H", 0.3333, 1.0, 0.2312], ["H", 0.1667, 0.1667, 0.2312], ["H", 0.3333, 0.5, 0.2312], ["H", 0.5, 0.8333, 0.2312], ["H", 0.6667, 0.6667, 0.2312], ["H", 0.6667, 0.1667, 0.2312], ["H", 0.8333, 0.5, 0.2312], ["H", 0.0, 0.8333, 0.2312], ["H", 1.0, 0.3333, 0.2312], ["O", 0.6677, 0.8286, 0.963], ["O", 0.0019, 0.5771, 0.8272], ["O", 0.5028, 0.0432, 0.5729], ["O", 0.6428, 0.8073, 0.6742], ["Nb", 0.1769, 0.1862, 0.9398], ["O", 0.7079, 0.3923, 0.5748], ["O", 0.7385, 0.0752, 0.7767], ["O", 0.1138, 0.4937, 0.613], ["Nb", 0.5121, 0.4052, 0.9459], ["Nb", 0.3593, 0.3114, 0.6033], ["Nb", 0.3085, 0.823, 0.9475], ["O", 0.8735, 0.5124, 0.7168], ["O", 0.7314, 0.9287, 0.6196], ["Mg", 0.9895, 0.2806, 0.8888], ["Nb", 0.7908, 0.8871, 0.6947], ["O", 0.9265, 0.635, 0.8783], ["O", 0.99, 0.066, 0.7609], ["O", 0.1827, 0.8602, 0.9246], ["O", 0.2446, 0.8882, 0.5986], ["O", 0.9426, 0.4218, 0.8757], ["O", 0.9844, 0.2283, 0.6236], ["O", 0.9836, 0.8346, 0.8098], ["O", 0.9272, 0.6072, 0.9282], ["O", 0.1023, 0.0263, 0.8512], ["Nb", 0.2878, 0.5725, 0.6365], ["O", 0.47, 0.7273, 0.8645], ["O", 0.2454, 0.5652, 0.6693], ["O", 0.4509, 0.9768, 0.9636], ["O", 0.6525, 0.3892, 0.8993], ["O", 0.8237, 0.0994, 0.8818], ["O", 0.1351, 0.305, 0.9663], ["O", 0.1813, 0.3165, 0.5752], ["Nb", 0.7848, 0.1099, 0.8123], ["O", 0.072, 0.7266, 0.5684], ["O", 0.4351, 0.8825, 0.6718], ["O", 0.5052, 0.0199, 0.6256], ["O", 0.2131, 0.5756, 0.872], ["O", 0.0123, 0.476, 0.967], ["O", 0.843, 0.7581, 0.7043], ["Nb", 0.822, 0.848, 0.5953], ["O", 0.9552, 0.1344, 0.8277], ["O", 0.2271, 0.7161, 0.6304], ["Nb", 0.2192, 0.1665, 0.8733], ["Nb", 0.6794, 0.9412, 0.8711], ["O", 0.3519, 0.7586, 0.9164], ["O", 0.5229, 0.9688, 0.8814], ["O", 0.3947, 0.1806, 0.88], ["O", 0.9397, 0.023, 0.6748], ["O", 0.1489, 0.0946, 0.9077], ["O", 0.0236, 0.7475, 0.7526], ["O", 0.4992, 0.4859, 0.5745], ["Nb", 0.3626, 0.7923, 0.8807], ["O", 0.2168, 0.804, 0.8637], ["O", 0.0535, 0.2503, 0.9234], ["Nb", 0.7104, 0.7744, 0.9321], ["O", 0.6297, 0.3548, 0.9637], ["O", 0.7996, 0.6806, 0.5699], ["O", 0.7784, 0.7703, 0.7623], ["Nb", 0.9676, 0.6909, 0.7164], ["O", 0.8293, 0.1669, 0.9664], ["Mg", 0.2374, 0.7457, 0.6705], ["Nb", 0.5328, 0.3699, 0.8673], ["O", 0.6316, 0.5818, 0.9281], ["O", 0.1144, 0.7505, 0.6946], ["O", 0.3553, 0.3213, 0.849], ["O", 0.7533, 0.9517, 0.7256], ["O", 0.471, 0.7178, 0.6327], ["O", 0.7341, 0.0633, 0.6582], ["Nb", 0.812, 0.9647, 0.7615], ["O", 0.3372, 0.215, 0.9643], ["O", 0.3536, 0.3317, 0.9238], ["O", 0.5194, 0.5282, 0.8741], ["O", 0.6525, 0.9954, 0.8368], ["O", 0.8016, 0.2771, 0.8156], ["O", 0.3188, 0.1537, 0.6213], ["Nb", 0.9009, 0.7285, 0.7792], ["O", 0.0288, 0.4806, 0.5724], ["O", 0.1707, 0.3141, 0.8745], ["O", 0.6798, 0.8367, 0.5738], ["O", 0.802, 0.9206, 0.802], ["Nb", 0.4012, 0.0504, 0.6006], ["O", 0.312, 0.6888, 0.5746], ["Nb", 0.671, 0.5213, 0.5909], ["O", 0.6598, 0.4028, 0.8432], ["Nb", 0.9684, 0.3143, 0.9492], ["O", 0.9706, 0.9657, 0.5735], ["O", 0.1423, 0.8004, 0.9689], ["O", 0.899, 0.8528, 0.9215], ["Nb", 0.8456, 0.4745, 0.9011], ["O", 0.3284, 0.5236, 0.8264], ["Nb", 0.1648, 0.6747, 0.5928], ["Nb", 0.9266, 0.9462, 0.8298], ["O", 0.8597, 0.7241, 0.9667], ["O", 0.7988, 0.5517, 0.7884], ["Nb", 0.8896, 0.0537, 0.6404], ["O", 0.3601, 0.1863, 0.5747], ["O", 0.3089, 0.6835, 0.9668], ["O", 0.6519, 0.8399, 0.9058], ["O", 0.062, 0.0178, 0.9616], ["Mg", 0.8028, 0.4478, 0.8172], ["Nb", 0.0302, 0.3214, 0.5911], ["Nb", 0.3391, 0.5015, 0.8583], ["O", 0.476, 0.5041, 0.9691], ["Nb", 0.0058, 0.7925, 0.9408], ["O", 0.5395, 0.3966, 0.617], ["Nb", 0.5605, 0.9109, 0.6477], ["Nb", 0.0618, 0.6129, 0.859], ["O", 0.7938, 0.8617, 0.8551], ["O", 0.7601, 0.6713, 0.615], ["O", 0.2896, 0.4037, 0.6239], ["O", 0.8735, 0.3399, 0.9209], ["O", 0.9624, 0.9558, 0.6236], ["O", 0.8735, 0.1978, 0.5731]]}, "structure_after_r2scan": {"lattice_angstrom": [[9.567, 5.524, 0.0], [-9.567, 5.524, 0.0], [0.0, 0.0, 52.111]], "sites_fractional": [["Ga", 0.0028, 0.5019, 0.5379], ["Ga", 0.1554, 0.8224, 0.5378], ["Ga", 0.9958, 0.9963, 0.539], ["Ga", 0.1684, 0.3305, 0.5375], ["Ga", 0.3329, 0.6698, 0.5385], ["Ga", 0.3352, 0.1655, 0.5389], ["Ga", 0.5003, 0.4993, 0.5378], ["Ga", 0.6669, 0.8329, 0.5386], ["Ga", 0.5001, 0.0035, 0.5388], ["Ga", 0.6719, 0.3381, 0.5394], ["Ga", 0.8347, 0.6693, 0.5364], ["Ga", 0.8354, 0.1683, 0.5381], ["N", 0.169, 0.6646, 0.5246], ["N", 0.3269, 0.9942, 0.5271], ["N", 0.1666, 0.1631, 0.5268], ["N", 0.3338, 0.5015, 0.5271], ["N", 0.5002, 0.8359, 0.527], ["N", 0.502, 0.3325, 0.5263], ["N", 0.6629, 0.6653, 0.5251], ["N", 0.8323, 0.0011, 0.526], ["N", 0.669, 0.1704, 0.5268], ["N", 0.8371, 0.5023, 0.5257], ["N", 0.9986, 0.8352, 0.5249], ["N", 0.0033, 0.3332, 0.5255], ["Ga", 0.167, 0.6663, 0.4881], ["Ga", 0.332, 0.9989, 0.4892], ["Ga", 0.1663, 0.1655, 0.489], ["Ga", 0.3335, 0.5007, 0.4889], ["Ga", 0.5002, 0.8338, 0.4891], ["Ga", 0.5007, 0.3332, 0.4888], ["Ga", 0.6659, 0.6667, 0.4883], ["Ga", 0.8333, 0.0002, 0.4888], ["Ga", 0.6673, 0.1677, 0.489], ["Ga", 0.8339, 0.5001, 0.4885], ["Ga", 0.0001, 0.834, 0.4881], ["Ga", 0.0004, 0.3334, 0.4885], ["N", 0.0, 0.5, 0.4763], ["N", 0.1667, 0.8333, 0.4763], ["N", 0.0, 0.0, 0.4763], ["N", 0.1667, 0.3333, 0.4763], ["N", 0.3333, 0.6667, 0.4763], ["N", 0.3333, 0.1667, 0.4763], ["N", 0.5, 0.5, 0.4763], ["N", 0.6667, 0.8333, 0.4763], ["N", 0.5, 0.0, 0.4763], ["N", 0.6667, 0.3333, 0.4763], ["N", 0.8333, 0.6667, 0.4763], ["N", 0.8333, 0.1667, 0.4763], ["Ga", 0.0, 0.5, 0.4387], ["Ga", 0.1667, 0.8333, 0.4387], ["Ga", 0.0, 0.0, 0.4387], ["Ga", 0.1667, 0.3333, 0.4387], ["Ga", 0.3333, 0.6667, 0.4387], ["Ga", 0.3333, 0.1667, 0.4387], ["Ga", 0.5, 0.5, 0.4387], ["Ga", 0.6667, 0.8333, 0.4387], ["Ga", 0.5, 0.0, 0.4387], ["Ga", 0.6667, 0.3333, 0.4387], ["Ga", 0.8333, 0.6667, 0.4387], ["Ga", 0.8333, 0.1667, 0.4387], ["N", 0.1667, 0.6667, 0.4265], ["N", 0.3333, 1.0, 0.4265], ["N", 0.1667, 0.1667, 0.4265], ["N", 0.3333, 0.5, 0.4265], ["N", 0.5, 0.8333, 0.4265], ["N", 0.5, 0.3333, 0.4265], ["N", 0.6667, 0.6667, 0.4265], ["N", 0.8333, 1.0, 0.4265], ["N", 0.6667, 0.1667, 0.4265], ["N", 0.8333, 0.5, 0.4265], ["N", 0.0, 0.8333, 0.4265], ["N", 1.0, 0.3333, 0.4265], ["Ga", 0.1667, 0.6667, 0.3889], ["Ga", 0.3333, 1.0, 0.3889], ["Ga", 0.1667, 0.1667, 0.3889], ["Ga", 0.3333, 0.5, 0.3889], ["Ga", 0.5, 0.8333, 0.3889], ["Ga", 0.5, 0.3333, 0.3889], ["Ga", 0.6667, 0.6667, 0.3889], ["Ga", 0.8333, 1.0, 0.3889], ["Ga", 0.6667, 0.1667, 0.3889], ["Ga", 0.8333, 0.5, 0.3889], ["Ga", 0.0, 0.8333, 0.3889], ["Ga", 1.0, 0.3333, 0.3889], ["N", 0.0, 0.5, 0.3766], ["N", 0.1667, 0.8333, 0.3766], ["N", 0.0, 0.0, 0.3766], ["N", 0.1667, 0.3333, 0.3766], ["N", 0.3333, 0.6667, 0.3766], ["N", 0.3333, 0.1667, 0.3766], ["N", 0.5, 0.5, 0.3766], ["N", 0.6667, 0.8333, 0.3766], ["N", 0.5, 0.0, 0.3766], ["N", 0.6667, 0.3333, 0.3766], ["N", 0.8333, 0.6667, 0.3766], ["N", 0.8333, 0.1667, 0.3766], ["Ga", 0.0, 0.5, 0.3391], ["Ga", 0.1667, 0.8333, 0.3391], ["Ga", 0.0, 0.0, 0.3391], ["Ga", 0.1667, 0.3333, 0.3391], ["Ga", 0.3333, 0.6667, 0.3391], ["Ga", 0.3333, 0.1667, 0.3391], ["Ga", 0.5, 0.5, 0.3391], ["Ga", 0.6667, 0.8333, 0.3391], ["Ga", 0.5, 0.0, 0.3391], ["Ga", 0.6667, 0.3333, 0.3391], ["Ga", 0.8333, 0.6667, 0.3391], ["Ga", 0.8333, 0.1667, 0.3391], ["N", 0.1667, 0.6667, 0.3268], ["N", 0.3333, 1.0, 0.3268], ["N", 0.1667, 0.1667, 0.3268], ["N", 0.3333, 0.5, 0.3268], ["N", 0.5, 0.8333, 0.3268], ["N", 0.5, 0.3333, 0.3268], ["N", 0.6667, 0.6667, 0.3268], ["N", 0.8333, 1.0, 0.3268], ["N", 0.6667, 0.1667, 0.3268], ["N", 0.8333, 0.5, 0.3268], ["N", 0.0, 0.8333, 0.3268], ["N", 1.0, 0.3333, 0.3268], ["H", 0.3333, 1.0, 0.3072], ["H", 0.1667, 0.1667, 0.3072], ["H", 0.3333, 0.5, 0.3072], ["H", 0.5, 0.8333, 0.3072], ["H", 0.6667, 0.6667, 0.3072], ["H", 0.6667, 0.1667, 0.3072], ["H", 0.8333, 0.5, 0.3072], ["H", 0.0, 0.8333, 0.3072], ["H", 1.0, 0.3333, 0.3072], ["Ga", 0.0022, 0.4989, 0.0008], ["Ga", 0.1643, 0.8305, 0.0024], ["Ga", 0.0087, 0.0026, 0.9981], ["Ga", 0.1669, 0.332, 0.0014], ["Ga", 0.3318, 0.6656, 0.001], ["Ga", 0.3344, 0.1706, 0.9996], ["Ga", 0.4985, 0.5009, 0.0035], ["Ga", 0.669, 0.8318, 0.9984], ["Ga", 0.497, 0.9983, 0.9988], ["Ga", 0.664, 0.3356, 0.9985], ["Ga", 0.8362, 0.6706, 0.9993], ["Ga", 0.8316, 0.1636, 0.0016], ["N", 0.166, 0.6646, 0.0137], ["N", 0.3331, 0.0017, 0.0118], ["N", 0.1684, 0.1669, 0.0129], ["N", 0.3304, 0.5005, 0.0133], ["N", 0.5032, 0.8345, 0.0114], ["N", 0.5004, 0.3336, 0.0133], ["N", 0.6692, 0.668, 0.0124], ["N", 0.8371, 0.9975, 0.0111], ["N", 0.6633, 0.1665, 0.0109], ["N", 0.8337, 0.5008, 0.011], ["N", 0.0005, 0.8358, 0.0127], ["N", 0.9986, 0.3306, 0.0134], ["Ga", 0.1664, 0.666, 0.0505], ["Ga", 0.3338, 0.001, 0.0495], ["Ga", 0.1667, 0.1661, 0.0499], ["Ga", 0.3322, 0.5, 0.0505], ["Ga", 0.5011, 0.8339, 0.0493], ["Ga", 0.5, 0.3325, 0.0502], ["Ga", 0.668, 0.6679, 0.0498], ["Ga", 0.8345, 0.999, 0.0491], ["Ga", 0.6655, 0.1668, 0.0492], ["Ga", 0.8331, 0.5002, 0.0491], ["Ga", 0.9997, 0.8342, 0.0499], ["Ga", 0.0001, 0.3332, 0.0503], ["N", 0.0, 0.5, 0.0621], ["N", 0.1667, 0.8333, 0.0621], ["N", 0.0, 0.0, 0.0621], ["N", 0.1667, 0.3333, 0.0621], ["N", 0.3333, 0.6667, 0.0621], ["N", 0.3333, 0.1667, 0.0621], ["N", 0.5, 0.5, 0.0621], ["N", 0.6667, 0.8333, 0.0621], ["N", 0.5, 0.0, 0.0621], ["N", 0.6667, 0.3333, 0.0621], ["N", 0.8333, 0.6667, 0.0621], ["N", 0.8333, 0.1667, 0.0621], ["Ga", 0.0, 0.5, 0.0997], ["Ga", 0.1667, 0.8333, 0.0997], ["Ga", 0.0, 0.0, 0.0997], ["Ga", 0.1667, 0.3333, 0.0997], ["Ga", 0.3333, 0.6667, 0.0997], ["Ga", 0.3333, 0.1667, 0.0997], ["Ga", 0.5, 0.5, 0.0997], ["Ga", 0.6667, 0.8333, 0.0997], ["Ga", 0.5, 0.0, 0.0997], ["Ga", 0.6667, 0.3333, 0.0997], ["Ga", 0.8333, 0.6667, 0.0997], ["Ga", 0.8333, 0.1667, 0.0997], ["N", 0.1667, 0.6667, 0.112], ["N", 0.3333, 1.0, 0.112], ["N", 0.1667, 0.1667, 0.112], ["N", 0.3333, 0.5, 0.112], ["N", 0.5, 0.8333, 0.112], ["N", 0.5, 0.3333, 0.112], ["N", 0.6667, 0.6667, 0.112], ["N", 0.8333, 1.0, 0.112], ["N", 0.6667, 0.1667, 0.112], ["N", 0.8333, 0.5, 0.112], ["N", 0.0, 0.8333, 0.112], ["N", 1.0, 0.3333, 0.112], ["Ga", 0.1667, 0.6667, 0.1495], ["Ga", 0.3333, 1.0, 0.1495], ["Ga", 0.1667, 0.1667, 0.1495], ["Ga", 0.3333, 0.5, 0.1495], ["Ga", 0.5, 0.8333, 0.1495], ["Ga", 0.5, 0.3333, 0.1495], ["Ga", 0.6667, 0.6667, 0.1495], ["Ga", 0.8333, 1.0, 0.1495], ["Ga", 0.6667, 0.1667, 0.1495], ["Ga", 0.8333, 0.5, 0.1495], ["Ga", 0.0, 0.8333, 0.1495], ["Ga", 1.0, 0.3333, 0.1495], ["N", 0.0, 0.5, 0.1618], ["N", 0.1667, 0.8333, 0.1618], ["N", 0.0, 0.0, 0.1618], ["N", 0.1667, 0.3333, 0.1618], ["N", 0.3333, 0.6667, 0.1618], ["N", 0.3333, 0.1667, 0.1618], ["N", 0.5, 0.5, 0.1618], ["N", 0.6667, 0.8333, 0.1618], ["N", 0.5, 0.0, 0.1618], ["N", 0.6667, 0.3333, 0.1618], ["N", 0.8333, 0.6667, 0.1618], ["N", 0.8333, 0.1667, 0.1618], ["Ga", 0.0, 0.5, 0.1994], ["Ga", 0.1667, 0.8333, 0.1994], ["Ga", 0.0, 0.0, 0.1994], ["Ga", 0.1667, 0.3333, 0.1994], ["Ga", 0.3333, 0.6667, 0.1994], ["Ga", 0.3333, 0.1667, 0.1994], ["Ga", 0.5, 0.5, 0.1994], ["Ga", 0.6667, 0.8333, 0.1994], ["Ga", 0.5, 0.0, 0.1994], ["Ga", 0.6667, 0.3333, 0.1994], ["Ga", 0.8333, 0.6667, 0.1994], ["Ga", 0.8333, 0.1667, 0.1994], ["N", 0.1667, 0.6667, 0.2116], ["N", 0.3333, 1.0, 0.2116], ["N", 0.1667, 0.1667, 0.2116], ["N", 0.3333, 0.5, 0.2116], ["N", 0.5, 0.8333, 0.2116], ["N", 0.5, 0.3333, 0.2116], ["N", 0.6667, 0.6667, 0.2116], ["N", 0.8333, 1.0, 0.2116], ["N", 0.6667, 0.1667, 0.2116], ["N", 0.8333, 0.5, 0.2116], ["N", 0.0, 0.8333, 0.2116], ["N", 1.0, 0.3333, 0.2116], ["H", 0.3333, 1.0, 0.2312], ["H", 0.1667, 0.1667, 0.2312], ["H", 0.3333, 0.5, 0.2312], ["H", 0.5, 0.8333, 0.2312], ["H", 0.6667, 0.6667, 0.2312], ["H", 0.6667, 0.1667, 0.2312], ["H", 0.8333, 0.5, 0.2312], ["H", 0.0, 0.8333, 0.2312], ["H", 1.0, 0.3333, 0.2312], ["O", 0.6792, 0.8224, 0.963], ["O", 0.0281, 0.5415, 0.8248], ["O", 0.5007, 0.0439, 0.5727], ["O", 0.6654, 0.8015, 0.6674], ["Nb", 0.1829, 0.1735, 0.9405], ["O", 0.7047, 0.3917, 0.5739], ["O", 0.7425, 0.0152, 0.776], ["O", 0.1073, 0.4894, 0.6134], ["Nb", 0.5156, 0.399, 0.9461], ["Nb", 0.3537, 0.3051, 0.603], ["Nb", 0.3228, 0.817, 0.9464], ["O", 0.885, 0.5003, 0.7158], ["O", 0.733, 0.9369, 0.6175], ["Mg", 0.002, 0.2615, 0.8892], ["Nb", 0.7958, 0.867, 0.6919], ["O", 0.9575, 0.6188, 0.8751], ["O", 0.9762, 0.9918, 0.7522], ["O", 0.189, 0.833, 0.9224], ["O", 0.2438, 0.8822, 0.5972], ["O", 0.9618, 0.399, 0.8722], ["O", 0.9888, 0.2213, 0.6236], ["O", 0.0141, 0.7954, 0.8133], ["O", 0.9331, 0.582, 0.9258], ["O", 0.1216, 0.0048, 0.853], ["Nb", 0.2873, 0.5715, 0.636], ["O", 0.4963, 0.7013, 0.8656], ["O", 0.2492, 0.5612, 0.669], ["O", 0.458, 0.9724, 0.9633], ["O", 0.6747, 0.37, 0.8962], ["O", 0.8546, 0.0753, 0.8783], ["O", 0.1477, 0.3109, 0.9662], ["O", 0.1777, 0.3151, 0.5744], ["Nb", 0.8093, 0.0741, 0.8094], ["O", 0.0696, 0.7212, 0.5677], ["O", 0.4415, 0.8714, 0.6716], ["O", 0.4996, 0.0136, 0.6253], ["O", 0.2368, 0.5573, 0.8733], ["O", 0.0116, 0.4703, 0.9661], ["O", 0.8539, 0.7421, 0.7011], ["Nb", 0.8152, 0.8443, 0.5952], ["O", 0.9819, 0.0921, 0.8207], ["O", 0.2259, 0.7126, 0.6303], ["Nb", 0.235, 0.1461, 0.8752], ["Nb", 0.7086, 0.9123, 0.8696], ["O", 0.3831, 0.7664, 0.916], ["O", 0.5522, 0.9487, 0.877], ["O", 0.4099, 0.1577, 0.881], ["O", 0.9426, 0.0221, 0.6753], ["O", 0.165, 0.0748, 0.9097], ["O", 0.0099, 0.7204, 0.7557], ["O", 0.496, 0.4828, 0.5742], ["Nb", 0.3907, 0.7758, 0.8794], ["O", 0.25, 0.7826, 0.8596], ["O", 0.0634, 0.2339, 0.9238], ["Nb", 0.7309, 0.7632, 0.9336], ["O", 0.633, 0.3486, 0.9638], ["O", 0.7984, 0.6763, 0.5704], ["O", 0.756, 0.7112, 0.7581], ["Nb", 0.9706, 0.6779, 0.7186], ["O", 0.8375, 0.1646, 0.966], ["Mg", 0.242, 0.7391, 0.6729], ["Nb", 0.5491, 0.34, 0.8653], ["O", 0.6401, 0.5708, 0.9278], ["O", 0.1261, 0.7454, 0.6987], ["O", 0.3676, 0.2943, 0.849], ["O", 0.7283, 0.904, 0.7223], ["O", 0.4702, 0.7158, 0.6307], ["O", 0.7335, 0.061, 0.6575], ["Nb", 0.798, 0.9011, 0.7563], ["O", 0.3428, 0.2088, 0.9647], ["O", 0.3631, 0.321, 0.9231], ["O", 0.5476, 0.5049, 0.8711], ["O", 0.6826, 0.9568, 0.8341], ["O", 0.8248, 0.2411, 0.8118], ["O", 0.3085, 0.145, 0.6207], ["Nb", 0.8901, 0.7078, 0.7824], ["O", 0.0273, 0.4776, 0.5724], ["O", 0.1875, 0.2934, 0.8757], ["O", 0.6723, 0.8299, 0.5733], ["O", 0.8365, 0.8549, 0.7984], ["Nb", 0.3967, 0.0468, 0.6005], ["O", 0.3087, 0.6823, 0.5746], ["Nb", 0.6651, 0.5166, 0.5912], ["O", 0.6735, 0.3589, 0.8415], ["Nb", 0.9816, 0.3095, 0.9494], ["O", 0.9652, 0.9643, 0.5735], ["O", 0.1517, 0.798, 0.9675], ["O", 0.9184, 0.838, 0.9209], ["Nb", 0.866, 0.4555, 0.8971], ["O", 0.3392, 0.502, 0.8277], ["Nb", 0.1612, 0.6689, 0.5926], ["Nb", 0.9566, 0.9092, 0.8296], ["O", 0.8624, 0.7094, 0.9646], ["O", 0.7975, 0.5317, 0.7928], ["Nb", 0.8881, 0.0485, 0.6407], ["O", 0.3544, 0.1825, 0.5742], ["O", 0.3137, 0.6747, 0.9659], ["O", 0.681, 0.8297, 0.906], ["O", 0.0629, 0.0222, 0.9631], ["Mg", 0.8251, 0.4132, 0.8165], ["Nb", 0.0289, 0.3185, 0.5916], ["Nb", 0.3594, 0.4772, 0.8591], ["O", 0.4775, 0.5, 0.9686], ["Nb", 0.0133, 0.7629, 0.9387], ["O", 0.5344, 0.385, 0.6162], ["Nb", 0.5618, 0.9076, 0.6461], ["Nb", 0.0911, 0.5914, 0.8563], ["O", 0.8163, 0.8279, 0.8542], ["O", 0.7448, 0.6674, 0.615], ["O", 0.2864, 0.4029, 0.6223], ["O", 0.9017, 0.3299, 0.9179], ["O", 0.9529, 0.9421, 0.6245], ["O", 0.8726, 0.1977, 0.5732]]}, "definitions": "The barrier for holes is the channel's valence edge less the insulator's, and that for electrons is the insulator's conduction edge less the channel's. By our own rule, the glass's valence edge passes over one filled level for every 20 anions, which in oxides usually puts it 0.2 to 0.7 eV under the highest, and with nitrogen can put it further. Its conduction edge passes over up to as many empty levels that are spread over fewer than ten atoms.", "run_times": ["r²SCAN and HSE06 on the channel's crystal (4 atoms): 11 s on 16 vCPUs (Intel Xeon).", "melt, quench and vibrations of the glass with PET-MAD, 6 runs (104 atoms): 1,626 to 1,750 s each on 4 vCPUs (AMD EPYC).", "r²SCAN relaxation of the glass in the DFT code, 6 runs (104 atoms): 154 to 998 s each on 16 vCPUs (AMD EPYC, Intel Xeon).", "levels of the glass in the DFT code, once with HSE06 and twice with dielectric-dependent PBE0, 6 runs (104 atoms): 451 to 1,021 s each on 16 vCPUs (AMD EPYC, Intel Xeon).", "melt and quench of the insulator on the channel with PET-MAD, 10 runs (281 atoms): 823 to 2,126 s each on 16 vCPUs (AMD EPYC, Intel Xeon).", "r²SCAN relaxation of the stack in the DFT code, 10 runs (371 atoms): 437 to 1,902 s each on 16 vCPUs (AMD EPYC, Intel Xeon)."]}